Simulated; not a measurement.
{"formula": "Mn2AlC", "space_group": "P6_3/mmc", "property": "altermagnetism and spin splitting", "method": {"name": "r²SCAN", "program": "dft", "known_error": "Its classing of a given order agreed with a second analysis for all 137 antiferromagnets in our tests, and r²SCAN overstated the largest splitting by 40% in the one metal that we set against photoemission (Yang et al., arXiv:2405.12575)."}, "notes": ["The remaining notes are on the crystal's structure and ground state.", "r²SCAN can give a metal moments that are too large, or that the real one lacks, and can choose the wrong order."], "structure": {"cell": {"a": 2.854, "c": 12.805}, "sites": [["Mn", "4f", "1/3", "2/3", 0.5851], ["Al", "2c", "1/3", "2/3", 0.25], ["C", "2a", 0, 0, 0]], "relaxed_in": "r²SCAN", "starting_structure": "a calculated one, made by putting other elements into a structure from the Materials Project or the Crystallography Open Database and relaxing it with the learned potential PET-OMat"}, "values": {"is_altermagnet": true, "largest_spin_moment_within_a_sphere_μB": 2.34, "wave_type": "g", "mean_splitting_in_the_top_1_eV_of_filled_states_eV": 0.033, "mean_splitting_in_the_bottom_1_eV_of_empty_states_eV": 0.016, "largest_splitting_in_those_filled_states_eV": 0.236, "largest_spin_polarisation_of_a_current_percent": 0, "is_clearly_below_other_sorts_of_order": null, "best_other_order_less_best_altermagnet_meV_per_magnetic_atom": 18}, "ground_state": {"method": "r²SCAN", "program": "dft", "energy_above_hull_meV_per_atom": 0, "magnetic_order": "antiferromagnetic"}, "notes_on_the_results": {"notes": ["In the calculated order, spins are parallel out to 3.95 Å, and opposed in all of the Mn–Mn pairs at 4.22 Å and in none at 4.87 Å. The real crystal's pattern can be another.", "It is an altermagnet, of g-wave type. No translation or inversion takes one spin's atoms to the other's, but a sixfold screw rotation does. So the two spins' bands are split, with a sign that changes across four surfaces through Γ. Of the orders that were searched, the best that isn't an altermagnet lies 31 meV per Mn higher. An order that alternates from cell to cell is no altermagnet. For each of the 3 distinct ways to double the cell, the one that is most like this order was also run, with no atom moved from this order's own relaxed structure. The lowest of those, which alternates across the (001) planes, lies 18 meV per Mn higher. The energy that is given for the best other order counts the lowest of the doubled cells too.", "The splittings leave out spin–orbit coupling, and are between each band and the same band of the other spin at its k-point. A mean splitting is over a mesh of 1,009 k-points that is skewed to keep off the planes where symmetry allows no splitting. The largest splitting found in the top 1 eV of the filled states is 0.24 eV, between −0.67 and −0.43 eV from the Fermi level, at a point near k = (0.3, 0.22, 0.2). Bands are paired in order of energy, which understates a splitting where they cross. By its symmetry, a current is unpolarised in every direction. Here k is in the reciprocal axes of the conventional cell."]}, "run_times": {"this_property": ["r²SCAN single point with band energies (8 atoms, 1,156 k-points, bands at 504 k-points, spin-polarised): 13 s on 16 vCPUs (AMD EPYC).", "r²SCAN single point (8 atoms, 784 k-points, spin-polarised): 15 s on 4 vCPUs (AMD EPYC).", "r²SCAN single point, 3 runs (16 atoms, 392 k-points, spin-polarised): 10 to 16 s each on 16 vCPUs (AMD EPYC), summing to 40 s.", "Together these used 15 vCPU-minutes."]}}